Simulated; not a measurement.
{"formula": "Ti2Nb5Mo4", "space_group": "C2/m", "property": "plasma frequency and Fermi velocity", "method": {"name": "r²SCAN", "program": "The DFT code and BoltzTraP2 26.3.1", "known_error": "In our tests on 28 metals, its plasma frequencies missed the measured ones by 13% in the median and were mostly too high, most of all in the magnets Fe and FeSn, at 1.7 and 2.6 times the measured."}, "notes": ["BoltzTraP2 interpolated the bands from 7144 irreducible k-points. The sums over the Fermi surface are at 300 K, without spin–orbit coupling. The plasma frequency is Drude's, unscreened. All electrons are taken to have one mean free path λ, which isn't calculated. Correlations that make electrons heavier are left out."], "structure": {"cell": {"a": 16.294, "b": 3.229, "c": 7.347, "beta": 107.1}, "sites": [["Ti", "4i", 0.085, 0, 0.4485], ["Nb", "2a", 0, 0, 0], ["Nb", "4i", 0.1767, 0, 0.9045], ["Nb", "4i", 0.2659, 0, 0.3581], ["Mo", "4i", 0.3651, 0, 0.8182], ["Mo", "4i", 0.4525, 0, 0.2737]], "relaxed_in": "r²SCAN", "starting_structure": "a calculated one from the Alexandria database"}, "values": {"plasma_frequency_eV": 5.34, "rms_fermi_velocity_1e5_m_per_s": 4.11, "resistivity_times_mean_free_path_1e-16_ohm_m2": 7.62, "lowest_plasma_frequency_eV": 4.6, "highest_plasma_frequency_eV": 6.34, "resistivity_times_mean_free_path_along_best_axis_1e-16_ohm_m2": 5.39, "resistivity_times_mean_free_path_along_worst_axis_1e-16_ohm_m2": 10.3}, "ground_state": {"method": "r²SCAN", "program": "dft", "energy_above_hull_meV_per_atom": 31, "magnetic_order": "none"}, "notes_on_the_results": {"notes": ["The plasma frequency is 6.34 eV along b, 4.92 along c and 4.60 normal to the bc plane, with a root mean square of 5.34. On their own k-mesh, these sums have 1.09 states per eV and atom at the Fermi level.", "The resistivity times λ is 5.39 × 10⁻¹⁶ Ω m² along b, 8.96 at 2° from c and 10.3 at 2° from the normal to the bc plane, with a harmonic mean of 7.62."]}, "run_times": {"this_property": ["r²SCAN single point with band energies, 15 runs (11 atoms, 288 k-points): from 12 s (bands at 128 k-points) to 37 s (bands at 1,190 k-points) on 16 vCPUs, summing to 6.6 min.", "BoltzTraP2, band interpolation and Boltzmann transport, 4 runs (11 atoms, 13 bands): from 4 s (128 irreducible k-points) to 26 s (2,269 irreducible k-points) on 4 vCPUs (Intel Xeon), summing to 43 s.", "BoltzTraP2, band interpolation and Boltzmann transport (11 atoms, 13 bands, 7,144 irreducible k-points): 2.2 min on 32 vCPUs (Intel Xeon).", "Together these used 3.0 vCPU-hours."]}}